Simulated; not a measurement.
{"formula": "CaMg30NiO32", "space_group": "P4/mmm", "property": "band gap", "method": {"name": "HSE06, without phonons or spin–orbit coupling", "program": "dft", "known_error": "In our tests on 44 magnetic insulators of 3d metals, HSE06 missed the measured gap, mostly an edge of absorption, by 0.7 eV on average, and was usually too wide."}, "notes": ["Whether the gap is direct is left open, since the calculated cell is nearly 32 copies of a smaller one, whose bands it folds together.", "Excitations within a partly filled d shell can absorb light far below this gap.", "The remaining notes are on the crystal's structure and ground state.", "r²SCAN+U can choose the wrong magnetic order, or give one to a crystal that really has none."], "caution": "The crystal's structure or ground state is in some doubt; see the notes after the results.", "structure": {"cell": {"a": 8.455, "c": 8.451}, "sites": [["Ca", "1a", 0, 0, 0], ["Mg", "1c", 0.5, 0.5, 0], ["Mg", "1d", 0.5, 0.5, 0.5], ["Mg", "2e", 0, 0.5, 0.5], ["Mg", "2f", 0, 0.5, 0], ["Mg", "4j", 0.2529, 0.2529, 0], ["Mg", "4k", 0.2497, 0.2497, 0.5], ["Mg", "8s", 0.2527, 0, 0.2534], ["Mg", "8t", 0.2502, 0.5, 0.2505], ["Ni", "1b", 0, 0, 0.5], ["O", "2g", 0, 0, 0.2615], ["O", "2h", 0.5, 0.5, 0.2506], ["O", "4i", 0, 0.5, 0.2523], ["O", "4l", 0.2625, 0, 0], ["O", "4m", 0.2534, 0, 0.5], ["O", "4n", 0.2522, 0.5, 0], ["O", "4o", 0.2504, 0.5, 0.5], ["O", "8r", 0.2497, 0.2497, 0.2501]], "relaxed_in": "r²SCAN+U (U = 2.4 eV on Ni)", "starting_structure": "a calculated one from the Materials Project"}, "values": {"band_gap_eV": 5.32, "gap_type": null, "least_direct_gap_eV": null, "sizes_of_the_largest_moments_within_atomic_spheres_μB": {"Ni": 1.69}}, "ground_state": {"method": "r²SCAN+U", "program": "dft", "energy_above_hull_meV_per_atom": 17, "band_gap_eV": 4.01, "magnetic_order": "ferromagnetic", "kind_of_order_is_decided_in_this_method": false}, "notes_on_the_results": {"notes": ["The remaining notes are on the crystal's structure and ground state.", "The magnetic order is undecided, since the lowest states are too close to rank with confidence. The spins lie 8.5 Å or more apart and hardly couple, so they would be paramagnetic at all but the lowest temperatures.", "The gap depends on the order: in r²SCAN+U and on the same k-points, another state, with opposed spins and no net moment, has a gap that is 0.18 eV wider."]}, "run_times": {"this_property": ["HSE06 single point with band energies (64 atoms, 8 k-points, bands at 3 k-points, spin-polarised): 73 s on 32 vCPUs (Intel Xeon)."]}}